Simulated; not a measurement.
{"formula": "SrAu8Zn4", "space_group": "I4/mmm", "property": "relaxed structure and formation energy", "method": {"name": "r²SCAN", "program": "dft", "known_error": "On alloys and other crystals with few anions or none in our tests, it missed measured formation enthalpies by 0.05 eV per atom and volumes by 1.5% on average. Its competing phases and elements may have used any of our builds. Put on one zero, their energies agreed within 0.13 meV per atom in nine of ten, but about one magnetic run in fifty ended in another state."}, "notes": ["A learned potential took the relaxation's first steps, and DFT finished it. No distortion of lower symmetry was looked for, except any that an order of spins or orbitals brings, so the crystal may be unstable against one.", "The values with spin–orbit coupling rest on a further run, with no atom moved. All the others leave it out.", "The hull is built from a list of measured and predicted phases of these elements, in the same method. Most of those were relaxed by a learned potential and then loosely by DFT, which in a few left the potential's cell as it was.", "In our tests the cohesive energies of 22 transition metals missed by 0.4 eV per atom on average, and a compound carries its elements' errors in proportion.", "The states at the Fermi level are averaged over about 0.1 eV.", "A label such as Au1 counts that element's sites, in the structure's order.", "The formation energy is relative to fcc Sr (ferromagnetic in r²SCAN, unlike the real metal; the moments lower that metal by about 8 meV per Sr atom), fcc Au and hcp Zn.", "Our list of phases has no other structure of this formula, so none was compared."], "values": {"formation_energy_eV_per_atom": -0.359, "energy_above_hull_meV_per_atom": 0, "cohesive_energy_eV_per_atom": 3.06, "band_gap_eV": 0.0, "states_at_fermi_level_per_eV_per_atom": 0.29, "unenhanced_sommerfeld_coefficient_mJ_per_K2_per_mol_of_atoms": 0.69, "density_g_per_cm3": 13.84, "volume_Å3_per_atom": 17.76, "magnetic_order": "none", "formation_energy_with_spin_orbit_eV_per_atom": -0.36, "band_gap_with_spin_orbit_eV": 0.0, "states_at_fermi_level_with_spin_orbit_per_eV_per_atom": 0.31, "dimensions_of_bonding": 3, "is_polar": false, "nearest_neighbours_Å": {"Au–Zn": 2.69, "Sr–Au": 3.13}, "neighbours": {"Sr": "12 Au (4 at 3.13 and 8 at 3.39 Å) and 8 Zn at 3.54 Å", "Au1": "4 Zn at 2.80 Å, 9 Au (5 at 2.91 to 3.00 and 4 at 3.43 Å) and 1 Sr at 3.13 Å", "Au2": "4 Zn at 2.69 Å, 6 Au (2 at 2.90, 2 at 2.91 and 2 at 2.98 Å) and 2 Sr at 3.39 Å [distorted icosahedron]", "Zn": "8 Au (4 at 2.69 and 4 at 2.80 Å), 2 Zn at 2.70 Å and 2 Sr at 3.54 Å [icosahedron]"}, "lowest_mixture_of_other_formulas": [{"formula": "SrAu9Zn3", "space_group": "C2/m", "share_of_atoms": 0.556, "formation_energy_eV_per_atom": -0.337, "structure_is_from": "Alexandria"}, {"formula": "AuZn", "space_group": "P2_13", "share_of_atoms": 0.256, "formation_energy_eV_per_atom": -0.232, "structure_is_by_analogy": true}, {"formula": "Sr2Au6Zn3", "space_group": "R-3c", "share_of_atoms": 0.188, "formation_energy_eV_per_atom": -0.593, "structure_is_from": "the Materials Project"}], "energy_above_that_mixture_meV_per_atom": -1}, "structure": {"cell": {"a": 9.247, "c": 5.401}, "sites": [["Sr", "2a", 0, 0, 0], ["Au", "8i", 0.338, 0, 0], ["Au", "8j", 0.2785, 0.5, 0], ["Zn", "8f", 0.25, 0.25, 0.25]], "relaxed_in": "r²SCAN", "before_relaxation": {"source": "a calculated one from the Alexandria database", "space_group": "I4/mmm", "cell": {"a": 9.343, "c": 5.48}, "sites": [["Sr", "2a", 0, 0, 0], ["Au", "8i", 0.3397, 0, 0], ["Au", "8j", 0.2798, 0.5, 0], ["Zn", "8f", 0.25, 0.25, 0.25]]}}, "notes_on_the_results": {"notes": ["The AuZn in the mixture lies 10 meV per atom below a measured form, which is in space group Pm-3m (COD 1510322).", "The relaxed crystal is itself among the listed phases, one from Alexandria.", "No lower state came from starting with parallel spins."]}, "run_times": {"relaxation_and_ground_state": ["The learned potential PET-MAD, first guess at the structure, which DFT may not use (13 atoms): 19 s on 4 vCPUs (AMD EPYC).", "r²SCAN single point, 5 runs (13 atoms): from 15 s (45 k-points, spin-polarised) to 47 s (384 k-points) on 4 vCPUs (Intel Xeon), summing to 2.6 min.", "r²SCAN relaxation, 2 runs (13 atoms, 5 steps): 7 s (160 k-points) and 18 s (384 k-points) on 16 vCPUs.", "r²SCAN single point with band energies (13 atoms, 180 k-points, bands at 94 k-points): 9 s on 16 vCPUs (AMD EPYC).", "r²SCAN single point with density of states (13 atoms, 6×6×6 k-mesh, 12×12×12 k-mesh for the density of states): 14 s on 16 vCPUs (AMD EPYC).", "r²SCAN+SOC single point with density of states (13 atoms, 6×6×6 k-mesh, 12×12×12 k-mesh for the density of states): 64 s on 16 vCPUs (AMD EPYC).", "Together these used 41 vCPU-minutes."]}}